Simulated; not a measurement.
{"formula": "CoRu4Ir4", "space_group": "I4/mmm", "property": "Mössbauer parameters", "of": {"nucleus": "193Ir"}, "method": {"name": "r²SCAN", "program": "dft", "known_error": "These runs use the DFT code's usual PAW data, as the ground state did."}, "notes": ["The hyperfine field rests on the calculated magnetic order, leaves out its orbital and dipolar parts, which can be as large, and isn't given as a value. It has hardly been tested at this nucleus, and may be several times off.", "Spin–orbit coupling is left out, which can move the gradients at and beside Ir. In our tests it moved some heavy elements' by next to nothing, and Bi's in Bi₂Se₃ by over half.", "The gradients are those of the magnetic state, whose order, uneven filling of the orbitals or slight distortion can give a site a gradient or an asymmetry that the structure's symmetry forbids.", "The remaining notes are on the crystal's structure and ground state.", "r²SCAN puts the magnetic metals Cr, Fe and Co too low in energy beside many of their compounds, so one that has been made can seem unstable, most of all where that element is among its competing phases.", "r²SCAN can give a metal moments that are too large, or that the real one lacks, and can choose the wrong order."], "structure": {"cell": {"a": 8.039, "c": 3.779}, "sites": [["Co", "2a", 0, 0, 0], ["Ru", "8i", 0.3373, 0, 0], ["Ir", "8h", 0.3331, 0.3331, 0]], "relaxed_in": "r²SCAN", "starting_structure": "a calculated one from the Alexandria database"}, "values": {"sites": {"Ir": {"isomer_shift_mm_per_s": 0.76, "quadrupole_splitting_mm_per_s": 0.63, "Vzz_1e21_V_per_m2": 3.96, "asymmetry": 0.39, "Vzz_axis": "along c", "contact_hyperfine_field_T": null}}}, "ground_state": {"method": "r²SCAN", "program": "dft", "energy_above_hull_meV_per_atom": 72, "magnetic_order": "ferromagnetic"}, "notes_on_the_results": {"notes": ["The parameters are for atoms at rest. Velocities are for the γ ray of 73 keV. The splitting has the sign of eQVzz, for the ground level's tabulated quadrupole moment Q of +751 mb (Stone, IAEA, INDC(NDS)-0833, 2021).", "At Ir the calculation gives a contact hyperfine field of −18.2 T, counted as positive along the crystal's net spin moment.", "By Löwdin's projections in the DFT code, Ir's d orbitals hold 7.84 electrons, and dxy + dx²−y² − (dxz + dyz)/2 − dz² is −0.01, with z along the axis of Vzz. These counts move charge from anions to cations, so they compare only between sites with like neighbours, and to about 0.03 electron. A positive imbalance makes Vzz more positive, but uneven p orbitals, which aren't counted, often outweigh it.", "The isomer shift is against Ir metal, from the density at the nucleus by a straight line that is fitted to the measured shifts of 7 sites. So few sites make the known error itself unsure, and five of them are complex ions, which we calculated in salts of our own choice."]}, "run_times": {"this_property": ["r²SCAN single point with electric field gradients (9 atoms, 3,000 k-points, spin-polarised): 75 s on 16 vCPUs (Intel Xeon).", "r²SCAN single point with electric field gradients on a coarser k-mesh as a check, 3 runs (9 atoms, 1,536 k-points, spin-polarised): 2.1 to 5.5 min each on 4 vCPUs (Intel Xeon), summing to 10 min.", "r²SCAN search for the lowest filling of the orbitals with electric field gradients on a coarser k-mesh as a check (9 atoms, 1,536 k-points, spin-polarised): 5.8 min on 4 vCPUs (Intel Xeon).", "r²SCAN single point (9 atoms, 1,280 k-points, spin-polarised): 70 s on 16 vCPUs (Intel Xeon).", "Together these used 1.7 vCPU-hours."]}}